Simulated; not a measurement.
{"formula": "LaYTe3", "space_group": "Cmcm", "property": "point defect", "of": {"defect": "Y on La's site"}, "method": {"name": "HSE06 supercell at one k-point, with the atoms held where r²SCAN+rVV10 left them after a search in PBEsol, and corrected for its size", "program": "VASP 6.6.1, with our DFT code for the band gap and the permittivities, and pydefect 0.10.1 for the correction"}, "notes": ["Charges from +2 to −2 were calculated, in a supercell of 50 atoms whose images lie 10.9 Å apart. There, at one mean-value k-point, away from Γ, VASP relaxed 15 defect structures with PBEsol, and then, with r²SCAN+rVV10, the best at each charge that the defect held. A relaxation stops, often at its first step in the second functional, once it is predicted to gain under 4 meV more in the first or 8 meV in the second, and that gain is counted. One that runs out of steps may have up to 50 meV left. The size correction (after Kumagai and Oba) uses a static permittivity of 17 to 20 by axis.", "An electron that might trap itself beside it wasn't sought. Only the nearest neighbours are listed, so longer bonds may be left out.", "The remaining notes are on the crystal's structure and ground state.", "With spin–orbit coupling a gap in r²SCAN+rVV10 is usually too narrow, so it needn't be nearer the real one than the gap without."], "caution": "Some of these results are doubtful; see the notes after them.", "structure": {"cell": {"a": 4.362, "b": 14.216, "c": 10.85}, "sites": [["La", "4c", 0, 0.25, 0.25], ["Y", "4a", 0, 0, 0], ["Te", "4c", 0, 0.9134, 0.25], ["Te", "8f", 0, 0.3549, 0.562]], "relaxed_in": "r²SCAN+rVV10", "starting_structure": "a calculated one from the Alexandria database"}, "values": {"host_band_gap_eV": 0.57, "stable_charges": [0], "transition_levels": []}, "ground_state": {"method": "r²SCAN+rVV10", "program": "our DFT code", "energy_above_hull_meV_per_atom": 5, "magnetic_order": "none"}, "notes_on_the_results": {"notes": ["VASP then ran HSE06 on one of the defect's structures and on the perfect cell, with the atoms held. Those are the states that were stable in r²SCAN or might become so, and the hybrid hasn't tested any other charge. The valence-band top is the perfect cell's highest level, moved by r²SCAN's step from its k-point to the true top, and the gap of 0.6 eV is HSE06's by our DFT code. These values leave out spin–orbit coupling, which narrows the ground state's gap by 0.17 eV.", "The defect is neutral at every Fermi level, with no level found in the gap. No positive state was found to be stable in the gap. No negative state was found to be stable in the gap.", "Counting from the valence-band top, the study from r²SCAN+rVV10's energies, in the same gap, has no level in the gap.", "At a charge of 0, it has 8 Te at 3.08 to 3.74 Å, where La had 8 Te at 3.19 to 3.70 Å.", "Much of the conduction-band bottom lies on La, whose 4f levels r²SCAN+rVV10 misplaces, so the defect's levels are less sure than usual.", "The remaining notes are on the crystal's structure and ground state.", "In r²SCAN+rVV10, a gap as narrow as this crystal's is often half the real one, or less."], "on_the_method": {"known_error": "This sort of defect wasn't checked systematically, but donors' levels deeper than 0.1 eV were 0.3 eV from measured ones on average, and anion vacancies' 0.5 eV."}}, "run_times": {"this_property": ["Our DFT code, r²SCAN single point, 2 runs (10 atoms): 12 s (48 k-points) and 18 s (108 k-points) on 4 vCPUs (AMD EPYC).", "Our DFT code, r²SCAN single point with band energies (10 atoms, 80 k-points, bands at 102 k-points): 14 s on 16 vCPUs (AMD EPYC).", "Our DFT code, r²SCAN single point with band energies (10 atoms, 80 k-points, bands at 19 k-points): 16 s on 4 vCPUs (AMD EPYC).", "Our DFT code, HSE06 single point with band energies (10 atoms, 48 k-points, bands at 1 k-point): 4.0 min on 16 vCPUs (AMD EPYC).", "Our DFT code, r²SCAN single point with band energies (10 atoms, 81 k-points, bands at 4 k-points): 12 s on 4 vCPUs (AMD EPYC).", "Our DFT code, r²SCAN DFPT Γ-point phonons, permittivity and Born charges with their ground state (10 atoms, 108 k-points, further k-points of its own for the field's response): 1.9 min on 16 vCPUs (AMD EPYC).", "pydefect, finite-size charge corrections, 12 runs: 2 to 3 s each on 4 vCPUs (AMD EPYC), summing to 33 s.", "Its runs, timed or not, include those on the perfect crystal, and the semilocal search for the defect's structures."]}}